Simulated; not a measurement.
{"fragment": "C2H5", "formula": "C2H5", "face": "CoSi(100)", "about": "Part of a network of reactions for the thermal atomic layer deposition of CoSi on itself. The slab was cut from the crystal at rev-vdW-DF2's lattice (a = 4.419 Å), and is 7.5 Å thick, with its lowest 50% of atoms held and Co and Si outermost. In rev-vdW-DF2 it had the lowest surface energy, by only 1 to 3%, of 29 endings of 6 low-index faces that aren't polar, each in its smallest cell, at chemical potentials midway between those of the film's equilibria with its two neighbouring solids. In rev-vdW-DF2's tests of this slab with Cl, CO and an adatom, a finer k-mesh than the energies' moved an energy of adsorption by up to 0.008 eV (0.5%), a wider cell (where the site was the same) by 0.005 eV (0.3%), and more held layers by 0.01 eV (0.7%), where the percentages are of those energies' mean size. The clean slab has no moment in rev-vdW-DF2, but r²SCAN+rVV10 has a magnetic state that is 20 meV an atom lower, which isn't used.", "method": "Plane-wave PAW DFT. rev-vdW-DF2 made the structures and vibrations, from starts that learned potentials proposed, and r²SCAN+rVV10, optB88-vdW and RPBE are single points on those structures. optB88-vdW is close kin to rev-vdW-DF2, so their agreement shows little, and RPBE has no dispersion, so it binds large fragments too weakly. A star marks what is adsorbed. Each fragment is alone in its cell on a clean face, where a film that grows is crowded and rough. Energies are electronic, with no zero-point energy unless they say so. The slab is Co48Si48, with its lowest 48 atoms held, in a cell of 1.17 nm² by 25 Å, with a dipole correction. Its k-mesh is 2×2 shifted for structures and 3×3 for energies, which are extrapolated from a Gaussian smearing of 0.2 eV. Each energy had a search for lower electronic states. rev-vdW-DF2's also tested for a magnet, and the other methods have spin only where it found one. Free molecules and solids were relaxed in rev-vdW-DF2 too, in cells and meshes of their own, and each method has one cutoff for them and the slab. Atoms count as bonded within 1.22 times the sum of their covalent radii plus 0.1 Å, and hollows of different stacking aren't told apart. Wavenumbers are with the slab held still, so by the reduced mass the stretch of a bond to one of its atoms is too low, by up to about half where that atom is much the lighter.", "search": "The learned potential PET-MAD relaxed 40 starts, which were made by docking it at random sites. It then tried 16 changes to the lowest. Another learned potential relaxed 96 more starts. DFT relaxed 5 of the proposed structures.", "known_errors": ["Against 9 binding energies of H, O and small molecules on Ru, Rh and Ir, derived from measurements, the mean absolute error was 0.33 eV (29% of the mean size) in rev-vdW-DF2, 0.49 (43%) in r²SCAN+rVV10, 0.33 (29%) in optB88-vdW and 0.29 (25%) in RPBE. In rev-vdW-DF2, all of them were too strong. RPBE's error is mostly that of NH₃ and two alkanes, which it binds too weakly or not at all. In rev-vdW-DF2, 7 differences between them of over 0.2 eV (0.61 on average) were 25% off, and 100% had the right sign. So rev-vdW-DF2 missed our pass mark (0.2 eV and 25%, with differences under 50% off and 85% right in sign). Trends between faces are barely tested. No measured case had a halogen, a precursor or a large ligand, or was on Mo or a compound.", "A random 75 early fragments were searched again, about three times as hard and from another seed. In rev-vdW-DF2 that found a state over 0.1 eV lower (3% of a mean formation energy) in 6 of them, by at most 0.8 eV. The larger ones among them had had about 50 to 65 starts on PET-MAD, where later ones have 112."], "first_starts_that_became_something_else_on_PET-MAD": {"C2H4* + H*": 1}, "formation_energy_eV": {"reaction": "2 CH4(g) → C2H5* + 1.5 H2(g)", "rev-vdW-DF2": 0.75, "r²SCAN+rVV10": 0.75, "optB88-vdW": 0.75, "RPBE": 1.48, "range": "0.73 eV, 78% of their mean size (0.00 eV without RPBE)", "signs": "agree"}, "in_rev-vdW-DF2": {"bonded": "C to 1 Si; H to 1 Co", "bonds_to_the_slab_Å": {"C1–Si(s)": [1.95], "H3–Co(s)": [1.81]}, "own_bonds_Å": {"C1–H2": 1.1, "C1–H3": 1.16, "C1–C4": 1.53, "C4–H5": 1.1, "C4–H6": 1.1, "C4–H7": 1.1}, "bader_charge_e": -0.61, "bader_charges_e": {"C1": -0.64, "H2": 0.03, "H3": -0.04, "C4": 0.04, "H5": -0.01, "H6": 0.0, "H7": 0.0}, "work_function_eV": {"clean": 4.79, "with_it": 4.49}, "d_band_centre_of_the_bonded_atoms_when_clean_eV": -1.05, "largest_move_of_a_slab_atom_Å": 0.12, "poses_and_their_eV_above_it_on_the_structures_mesh": [["C to 1 Si; H to 1 Co", 0.0], ["C to 1 Si", 0.06], ["C to 1 Si", 0.08], ["C to 1 Co", 0.31]], "structure_Å": "C1 0.00 0.00 1.82; H2 0.95 0.13 2.36; H3 -0.37 1.09 1.75; C4 -1.02 -0.77 2.65; H5 -1.97 -0.91 2.10; H6 -1.25 -0.25 3.59; H7 -0.64 -1.78 2.89; Si(s) 0.57 -0.75 0.11; Co(s) -0.50 1.41 -0.03"}, "run_times": ["a search for a fragment's poses with the learned potential PET-MAD (103 atoms): 315 s on 16 vCPUs (AMD EPYC).", "relaxations with a learned potential, and not DFT (103 atoms): 16 s on one shared H100.", "rev-vdW-DF2 relaxation of a slab, 6 runs (96 to 103 atoms): 26 to 278 s each on 16 vCPUs (AMD EPYC).", "rev-vdW-DF2 single point on a slab, with a search for lower electronic states, 3 runs (96 to 103 atoms): 18 to 714 s each on 16 vCPUs (AMD EPYC).", "r²SCAN+rVV10 single point on a slab, with a search for lower electronic states, 2 runs (96 to 103 atoms): 173 to 270 s each on 16 vCPUs (AMD EPYC).", "optB88-vdW single point on a slab, with a search for lower electronic states, 2 runs (96 to 103 atoms): 42 to 69 s each on 16 vCPUs (AMD EPYC).", "RPBE single point on a slab, with a search for lower electronic states, 2 runs (96 to 103 atoms): 36 to 73 s each on 16 vCPUs (AMD EPYC).", "rev-vdW-DF2 force constants of an adsorbate by finite differences in the DFT code, 2 runs (103 atoms): 429 to 606 s each on 16 vCPUs (AMD EPYC)."]}